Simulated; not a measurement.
{"formula": "TiWP2", "space_group": "Imm2", "property": "optical response and colour of a metal", "method": {"name": "r²SCAN", "program": "dft", "known_error": "In our tests on 21 metals, its reflectance near 633 nm missed the measured one by 4 percentage points in the median, but by 19 to 28 in copper, TiN and AuAl₂, and in an earlier test by 38 in VN."}, "notes": ["The spectrum is that of independent particles, without local fields or spin–orbit coupling. The free electrons' damping isn't calculated, but taken as 0.1 eV. The transitions between bands are smeared by 0.1 eV, and their lifetimes, which would smooth peaks and dips, are left out.", "A reflectance is a flat surface's at normal incidence, and the colour is that of its mirror reflection in daylight. They and ε are means over polarisations. The film is free-standing and has that mean ε, and the sunlight is AM1.5G. The sphere is far smaller than the wavelength, and a value for a range is a mean over photon energy.", "The lowest plasmon is taken as the first energy at which ε₁ rises through zero with an ε₂ under 2, or under 5 if that zero is sharp. The strongest peak of energy loss can lie far higher. Over 8 eV ε₁ often grazes zero, so the plasmon can be many eV wide, and another zero could have counted. Its energy hasn't been tested against measurement."], "values": {"unscreened_plasma_energy_of_free_electrons_eV": 1.56, "least_unscreened_plasma_energy_over_polarisations_eV": 0.99, "polarisation_of_plasmon_and_onset": "along a", "lowest_plasmon_eV": 21.73, "interband_onset_eV": null, "reflectance_percent": {"450 nm": 47, "550 nm": 51, "633 nm": 51, "650 nm": 51}, "permittivity_at_633_nm": {"ε1": 13, "ε2": 23}, "interband_ε2": {"0.5 eV": 49, "0.75 eV": 27, "1 eV": 26, "1.25 eV": 23, "1.5 eV": 20, "2 eV": 24, "3 eV": 15, "5 eV": 14}, "colour_CIELAB": {"L*": 77, "a*": -1, "b*": 4, "C*": 4}, "sunlight_absorbed_by_an_opaque_piece_percent": 49, "daylight_through_a_10_nm_film_percent": 20, "width_of_hyperbolic_range_eV": 0.0, "absorption_of_a_small_sphere_in_water_um2_per_um3": {"400 to 700 nm": 11, "700 to 1350 nm": 3.8}, "mean_interband_ε2_from_800_to_2500_nm": 27}, "structure": {"cell": {"a": 3.216, "b": 3.282, "c": 11.147}, "sites": [["Ti", "2a", 0, 0, 0], ["W", "2b", 0, 0.5, 0.2449], ["P", "2a", 0, 0, 0.5802], ["P", "2b", 0, 0.5, 0.8323]], "relaxed_in": "r²SCAN", "starting_structure": "a calculated one from the Materials Project"}, "ground_state": {"method": "r²SCAN", "program": "dft", "energy_above_hull_meV_per_atom": 0, "magnetic_order": "none"}, "notes_on_the_results": {"notes": ["The free electrons' plasma energy is 1.56 eV (2.0 along a, 1.5 along b and 1.0 along c). The plasmon is given for light polarised along a, where the crystal conducts best. That polarisation's ε₁ first rises through zero at 0.16 eV, but with an ε₂ of 165 that is too damped to count as a plasmon. The lowest zero that is sharp, or has little loss, is the plasmon at 21.73 eV.", "For light polarised along a, the ε₂ of the transitions between bands is already over 1 at 0.3 eV, the lowest energy that is looked at, so no onset is given. A clear window, in which it stays under 1 just above the plasmon, is looked for only where the plasmon lies under 5 eV.", "At 633 nm, depending on the polarisation, it reflects 56% along a, 46% along b and 53% along c, a contrast of 10 points.", "The absorption of a small sphere of it in water has no strong, clear peak between 0.5 and 5 eV, but rises to 34 μm² per μm³ by 5 eV. The sphere's plasmon needs ε₁ near −3.5 and a small ε₂.", "From 5.02 eV to 6.11 eV, ε₁ is negative for one polarisation and positive for another, and that is the widest of several such stretches. But to count as hyperbolic it has to be larger in size than ε₂ in both, and no such range is 0.05 eV wide. Within that stretch it comes nearest at 5.68 eV, where ε is 1.5 + 13i along a, −1.2 + 11i along b and −1.3 + 11i along c."]}, "run_times": {"this_property": ["r²SCAN single point with independent-particle optics (4 atoms, 1,125 k-points, 29 empty bands): 15 min on 4 vCPUs (AMD EPYC)."]}}